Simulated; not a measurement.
{"material": "amorphous Al₇₆Zr₂₄ oxide", "nominal_atomic_percent": {"Al": 29.01, "O": 61.83, "Zr": 9.16}, "how_its_cells_were_made": "The learned potential PET-MAD-S 1.6 cooled 6 melts of about 99 atoms (starting temperature 3700 to 4200 K) at 81 to 93 K/ps, with its pressure corrected to DFT's, to 45% of their starting temperature, and then to 300 K in a few ps. VASP, in r²SCAN+rVV10 without spin, then relaxed each glass's atoms and volume at 0 K. Springs kept the hot anions from pairing. So fast a quench leaves more disorder than a real glass has, and the composition may really crystallise or unmix.", "cell": "Number 5 of 6. One cell's values scatter about the glass's.", "atoms_in_the_cell": {"Al": 28, "O": 60, "Zr": 9}, "structure": {"method": "A learned potential's quench, last relaxed in r²SCAN+rVV10 by our DFT code.", "cubic_cell_side_angstrom": 10.311, "positions_angstrom": {"Al": [[5.77, 5.29, 1.42], [8.95, 1.51, 3.73], [8.63, 0.86, 8.71], [9.84, 3.59, 8.11], [0.34, 10.0, 2.62], [10.21, 8.1, 5.82], [6.05, 8.02, 0.27], [8.24, 4.34, 2.49], [6.1, 3.17, 3.98], [1.86, 8.6, 8.1], [7.92, 9.57, 4.78], [7.88, 5.67, 9.62], [10.11, 2.43, 0.73], [3.44, 4.07, 3.3], [5.91, 1.06, 6.44], [7.24, 2.97, 9.98], [3.33, 0.56, 6.68], [7.07, 6.43, 3.96], [6.17, 0.27, 2.35], [8.69, 5.71, 6.64], [8.01, 2.5, 6.48], [1.71, 6.51, 3.59], [1.64, 5.78, 6.7], [4.33, 5.73, 5.64], [2.57, 3.37, 7.7], [4.76, 7.75, 3.14], [9.4, 7.48, 2.93], [1.03, 3.02, 2.94]], "O": [[1.67, 2.96, 1.16], [7.37, 4.41, 0.85], [5.66, 2.26, 10.18], [6.2, 9.83, 0.75], [9.63, 8.85, 1.74], [1.2, 8.58, 9.76], [0.27, 2.37, 4.42], [7.68, 7.25, 0.27], [8.93, 9.53, 9.0], [7.37, 6.1, 5.65], [2.61, 6.11, 0.11], [2.14, 1.83, 7.03], [2.31, 6.92, 7.88], [8.68, 5.9, 3.09], [7.26, 1.45, 7.78], [2.76, 2.42, 3.28], [8.05, 4.03, 8.82], [7.99, 6.58, 8.05], [8.57, 8.54, 6.11], [3.12, 7.27, 2.8], [8.96, 3.98, 6.54], [10.3, 6.44, 6.47], [8.65, 1.14, 5.53], [4.71, 1.2, 7.76], [5.71, 7.05, 1.84], [0.75, 6.78, 1.87], [8.57, 1.79, 10.27], [4.57, 4.21, 4.59], [3.27, 9.59, 7.93], [3.5, 4.71, 7.0], [5.65, 5.73, 9.9], [7.81, 8.08, 3.69], [7.61, 0.33, 3.33], [4.9, 9.49, 3.07], [6.1, 8.66, 8.76], [4.48, 0.91, 5.35], [0.74, 9.22, 6.88], [2.22, 0.11, 5.18], [4.18, 8.28, 0.01], [10.16, 1.32, 2.16], [1.07, 4.28, 7.46], [1.79, 4.74, 3.12], [9.81, 1.8, 7.72], [6.46, 2.6, 5.65], [9.87, 3.82, 1.93], [6.45, 9.7, 5.94], [0.22, 3.5, 9.7], [6.49, 4.85, 3.11], [9.76, 6.0, 9.93], [5.31, 1.82, 2.84], [3.47, 0.71, 0.34], [5.31, 6.9, 4.54], [9.96, 10.05, 4.24], [2.03, 9.72, 2.36], [3.29, 3.73, 9.28], [7.89, 2.9, 3.43], [4.29, 4.32, 1.76], [5.01, 6.62, 7.12], [2.55, 6.18, 5.19], [0.39, 7.58, 4.18]], "Zr": [[0.96, 5.06, 0.65], [0.47, 0.94, 5.92], [9.47, 8.11, 10.16], [2.47, 8.1, 0.99], [3.77, 2.63, 0.6], [3.47, 0.56, 3.66], [6.68, 7.87, 6.98], [3.95, 5.84, 8.79], [4.84, 10.29, 9.38]]}}, "density": {"method": "The volume that VASP's r²SCAN+rVV10 gave after the learned potential's quench.", "known_error": "It was 4% from the measured density (root mean square) in 45 oxide glasses and dense films.", "g_per_cm3": 3.84}, "thermal_conductivity": {"method": "Calculated by the harmonic theory of Allen and Feldman, in r²SCAN+rVV10 without spin, by our plane-wave PAW DFT code. That relaxed the cell's atoms again at its volume, to 0.003 eV/Å, and found its force constants by perturbation theory, at 500 eV and Γ. They were interpolated to 4×4×4 wavevectors, with the long-ranged forces of the Born charges. A mode's diffusivity sums its couplings to the others by the heat flux, and we gave that sum's delta function a Gaussian's standard deviation of 1.5 meV, which is four spacings of the lower half of the modes. The modes have Bose–Einstein statistics, and the structure is frozen at every temperature. Anharmonicity, the long free paths of sound waves, any electrons' heat and a film's interfaces are left out.", "known_error": "It usually reads low, and it failed its check on films. For about 55 bulk oxide glasses at room temperature, it gave a median 0.8 of the measured value, and 0.65 to 1.1 for eight in ten. About a quarter of those were measured as diffusivities, which we multiplied by our own heat capacities. For 19 oxide and nitride films the median was 0.8 too, but that range was 0.5 to 1.6, and it predicted the changes between one laboratory's films no better than assuming none. In–Zn and In–Ga–Zn oxides read 0.45 to 0.75, and no oxide of Hf or Zr could be checked. Other temperatures are nearly unchecked, and the cold values can be much lower still, as Si₃N₄'s was at 100 K.", "at_300_k_w_per_m_k": 1.27, "along_x_y_and_z_at_300_k_w_per_m_k": [1.38, 1.26, 1.15], "by_temperature_w_per_m_k": {"100 K": 0.509, "150 K": 0.785, "200 K": 0.996, "250 K": 1.15, "300 K": 1.27, "400 K": 1.41, "500 K": 1.5, "600 K": 1.55}}, "dielectric_response": {"method": "Perturbation theory in r²SCAN+rVV10 by our DFT code, on a shifted 2×2×2 mesh, with the ions' part from the harmonic modes at Γ. One soft mode can dominate that part in a cell.", "known_error": "These weren't themselves checked against measurements. In 356 oxide cells both constants were a median 2% above those of a method in VASP, whose static constant erred by about 25% against measured oxides. That one was 1.6 to 1.8 times too high for five of nine films with much La or Zr, and only 0.4 to 0.6 of the four highest measured constants, those of Nb₂O₅, SrTa₂O₆, LaLuO₃ and a bismuth borate.", "electronic_dielectric_constant": 3.31, "static_dielectric_constant": 12.3, "mean_born_charges_e": {"Al": 2.88, "O": -2.06, "Zr": 4.76}}, "run_times": ["r²SCAN+rVV10 relaxation, perturbation theory with a field and Allen–Feldman sums in our DFT code (97 atoms): 347 s on 16 vCPUs (AMD EPYC)."]}